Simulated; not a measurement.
{"property": "capture of carriers at a defect's level", "host": "Hf₀.₅Zr₀.₅O₂ in hafnia's polar orthorhombic form, with Hf and Zr in alternate (001) planes", "formula": "HfZrO4", "space_group": "Pc", "defect": "Si on a site of Hf next to a vacancy of Zr", "symbol": "Si_Hf–v_Zr", "level": "(-1/-2)", "method": "Every value is calculated by DFT, and not measured, in our plane-wave PAW DFT code. Each is under its method's name: the screened hybrid HSE06; DD-r²SCAN, which is r²SCAN with a share of 1/ε∞ = 0.205 of unscreened exact exchange; the middle-range hybrid HISS; or plain r²SCAN, whose gap is too narrow. The cell has 144 sites, on r²SCAN's lattice, with one mean-value k-point and smooth cutoffs centred on 510 eV (HSE06 and HISS) and 540 eV (DD-r²SCAN and r²SCAN). Each charge's start came from a search of many sites, shapes and spins in r²SCAN and HSE06, on an earlier build. HSE06 relaxed those starts. To find two states that a downhill path joins, one charge's structure is then given the other charge and relaxed. Each method relaxed both states at those spins, and followed each along the line through the minima, with closed shells kept unpolarised. Lower electronic states were searched for at both minima's structures, and not at the other points. The points take a looser SCF tolerance than the default, which moved a test's energy by under 0.2 meV. Where the carrier leaves its orbital on the defect, the difference of the two curves is extended as a straight line. Levels have Kumagai and Oba's correction (Phys. Rev. B 89, 195205), and count from that method's own band edges. The ions beyond the cell are added, as a second vibration that a point charge displaces, to the relaxation energies, Huang–Rhys factors, light, barriers and cross-sections. Cross-sections follow Alkauskas, Yan and Van de Walle (Phys. Rev. B 90, 075202), on each method's anharmonic curves. All take HSE06's electron–phonon coupling with the bands within 26 meV of the edge, uncorrected for the cell's charge, and a point charge's Sommerfeld factor at HSE06's harmonic mean mass. That analysis is by our own code. There is no spin–orbit coupling, dispersion term, vibrational entropy or narrowing of the gap by vibrations.", "lab_check": {"result": "This kind missed most of the marks that were set before it was compared with measurements. Only its levels passed. The figures are HSE06's, mostly for Si, Ge and GaN, and no gate oxide or silicon nitride was checked.", "levels": "Passed in HSE06 and DD-r²SCAN, and missed in the other two. 55 of 57 were found, and missed by 0.13 eV on average (10% of the gap), and by up to 0.67. DD-r²SCAN's missed by 0.13, HISS's by 0.18 and r²SCAN's by 0.28. Differences within a host missed by 0.14 eV, which is 90% of their mean size, though those over 0.2 eV had the right sign in 93% of pairs. The only three in oxides (Ga₂O₃ and ZnO) were all about 0.4 eV too shallow (34 to 71% of their depth). HSE06's gaps of GaN and AlN are 8% too narrow, and the other hybrids' 5 to 16% too wide. Oxides' gaps may be further off.", "relaxation_energies": "Missed. 20 were too large by 0.17 eV on average (53% of the measured mean), as an offset and not a factor, and the other hybrids' were larger still. In GaN about 0.07 eV of that comes from how the measured ones are defined. Changes within a host were good to 28%, and those over 0.1 eV had the right sign in 96% of pairs. Ten phonon energies were 37% too low, largely as they leave out the ions beyond the cell.", "light": "Missed. All 16 energies were too low, by 0.45 eV on average (17%; DD-r²SCAN's missed by 12% and HISS's by 11%) and by up to 1.3 in ZnO, though changes over 0.2 eV within a host all had the right sign. Ten widths in GaN were within 11% on average, but their order was unreliable.", "cross_sections": "Missed badly. 30 of 44 got a value. The 16 that release under three times their relaxation energy were off by a median factor of 10, and by up to 10⁵. The other 14 were off by a median factor of about 6,000, and by up to 10¹⁰ or more, nearly all too low, as were all 7 at attractive centres.", "barriers": "Missed. The cross-sections' own had a value for only 11, which missed by 0.02 eV on average, or as much as their size. Of the 16 classical barriers on the curves, 8 were under 0.1 eV, and the rest were 0.12 to 2.3 eV. So a high barrier or a small cross-section here doesn't show that the real capture is slow."}, "known_error": "A random sample, of 69 levels of 25 defects, was repeated in HSE06 in a cell about twice as large, at one k-point. In gaps over 2 eV the levels moved by 0.3% of the gap on average, the relaxation energies by 1.5% of their mean and the barriers by 5% of theirs. In narrower gaps those were 1.3%, 7% and 27%, the last mostly in a few cases. Cross-sections typically moved under twofold, but at worst by over 10⁵ (in Ge). By the later, fuller set of those repeats, about one in nine distances between the minima, and one in seven Huang–Rhys factors, moved by 10% or more. Searching 26 crossings in all coordinates changed their barriers by about 20% of their mean, and lowered 5 by over 0.1 eV. In a small cell, VASP's HSE06 repeated 172 sums of the two relaxation energies to 0.3% of their mean in the wider gaps, and to 0.5% in the narrower. In one more it ended in another electronic state, and was 55% higher. A barrier that rests on an extended curve is rough. Searching 61 defects again, with three times the random moves, found a lower state at 7 of their 183 stable charges (4%).", "definitions": "Q is the mass-weighted distance along the straight line from the higher charge's minimum (x = 0) to the lower's (x = 1). A charge's relaxation energy is its energy at the other's structure above its own minimum. Its phonon energy is from the cell's curvature along Q about that minimum, and its Huang–Rhys factor counts the phonons in its relaxation. A barrier on the curves is the least classical energy at which the two states meet, with the carrier at its band's edge. Tunnelling or a crossing off the line can make a real activation energy far lower, and a repulsive centre's field adds to it. Marcus's is (released − λ)²/4λ, for the mean relaxation energy λ, where the two are within twofold. A capture is inverted if it releases more than the final charge's relaxation energy. Light's energies are vertical ones, between the level and that band's edge. They're given where they lie in the gap and both charges keep the carrier on the defect, and don't show that it glows. A width is at half height, for a Gaussian. It takes one vibration along the line for all those in the cell, and so is narrower than they would give wherever soft and stiff ones both take part. A cross-section is for direct capture by many phonons alone, into one final structure, and is the coefficient over √(3kT/m), with the density-of-states mass. It leaves out capture through excited or hydrogen-like states, other vibrations, Auger capture and light, so a real one can be far larger. The carrier is taken to be in its band, though many oxides trap holes by themselves. A host's atom between the sites, with an empty site beside it, has sometimes just swung aside by about 1 Å, with its bonds whole. A small v is a vacancy.", "notes_with_values_in_HSE06_unless_they_name_another_method": ["In this host HSE06 traps a hole with no defect, about 0.35 eV from its band's edge. So a defect binds one only by as much as its level is deeper than that.", "Some of these results are doubtful; see the notes after them."], "band_gap_eV": {"HSE06": 5.62, "DD-r²SCAN": 6.33, "HISS": 6.49, "r²SCAN": 4.47}, "level_above_valence_band_eV": {"HSE06": 5.18, "DD-r²SCAN": 5.54, "HISS": 5.91, "r²SCAN": 4.29}, "distance_between_the_minima_u½Å": {"HSE06": 6.03, "DD-r²SCAN": 6.09, "HISS": 6.15, "r²SCAN": 5.55}, "longest_move_of_an_atom_Å": {"HSE06": 0.86, "DD-r²SCAN": 0.87, "HISS": 0.89, "r²SCAN": 0.79}, "part_of_each_relaxation_energy_from_ions_beyond_the_cell_eV": 0.29, "states": [{"charge": -1, "net_spin_μB": 1, "structure_in_HSE06": "One O lies between the sites, with 1 O at 1.29 Å, 1 Hf at 2.31 Å and 1 Zr at 2.63 Å. One Si lies on a 7-fold site of Hf, with 4 O at 1.67 to 1.70 Å. A 7-fold site of Zr is empty, 1.80 Å from the O and 3.63 Å from the Si. A 3-fold site of O is empty, 1.41 Å from the O and 2.28 Å from the Si. The two empty sites are 2.16 Å apart. Those two atoms are 3.46 Å apart.", "relaxation_energy_eV": {"HSE06": 1.39, "DD-r²SCAN": 1.46, "HISS": 1.53, "r²SCAN": 1.3}, "phonon_energy_meV": {"HSE06": 23, "DD-r²SCAN": 23, "HISS": 24, "r²SCAN": 22}, "Huang_Rhys_factor": {"HSE06": 52.0, "DD-r²SCAN": 54.0, "HISS": 56.0, "r²SCAN": 49.0}}, {"charge": -2, "net_spin_μB": 2, "structure_in_HSE06": "One O lies between the sites, with 1 Si at 1.67 Å, 1 Hf at 2.27 Å, 1 Zr at 2.34 Å and 7 O at 2.49 to 2.87 Å. One O lies between the sites, with 1 O at 1.29 Å, 1 Hf at 2.30 Å and 1 Zr at 2.63 Å. One Si lies on a 7-fold site of Hf, with 4 O at 1.66 to 1.72 Å. A 3-fold site of O is empty, 1.35 Å from the O, 4.16 Å from the O and 2.20 Å from the Si. A 7-fold site of Zr is empty, 3.51 Å from the O, 1.77 Å from the O and 3.37 Å from the Si. A 3-fold site of O is empty, 1.48 Å from the O, 1.45 Å from the O and 2.11 Å from the Si.", "relaxation_is_a_rough_one_from_an_extended_curve_in": "HSE06, DD-r²SCAN, HISS and r²SCAN", "relaxation_energy_eV": {"HSE06": 1.11, "DD-r²SCAN": 1.19, "HISS": 1.11, "r²SCAN": 1.05}, "phonon_energy_meV": {"HSE06": 21, "DD-r²SCAN": 22, "HISS": 22, "r²SCAN": 20}, "Huang_Rhys_factor": {"HSE06": 43.0, "DD-r²SCAN": 45.0, "HISS": 41.0, "r²SCAN": 41.0}}], "electron_capture": {"reaction": "Si_Hf–v_Zr(-1) + e⁻ → Si_Hf–v_Zr(-2)", "centre": "repulsive", "energy_released_eV": {"HSE06": 0.44, "DD-r²SCAN": 0.79, "HISS": 0.58, "r²SCAN": 0.18}, "barrier_rests_on_an_extended_curve_in": "DD-r²SCAN, HISS and r²SCAN", "barrier_on_the_curves_eV": {"DD-r²SCAN": 0.06}, "Marcus's_barrier_eV": {"HSE06": 0.13, "DD-r²SCAN": 0.05, "HISS": 0.1, "r²SCAN": 0.21}, "absorbed_light_that_frees_the_carrier_eV": {"HSE06": 1.83, "DD-r²SCAN": 2.25, "HISS": 2.11, "r²SCAN": 1.48}, "direct_multiphonon_cross_section_at_300_K_cm²": {"HSE06": 9.6e-18, "DD-r²SCAN": 5.8e-16, "HISS": 9.2e-17, "r²SCAN": 2.7e-19}, "its_range_among_the_hybrids_in_decades": 1.8, "in_HSE06": {"coupling_eV_per_u½Å": 0.044, "coupling_taken_at": "Si_Hf–v_Zr(-2)", "Sommerfeld_factor_at_300_K": 0.015, "coefficient_at_300_K_cm³_per_s": 8.3e-11, "cross_section_cm²": {"150 K": 8e-20, "450 K": 7.1e-17}, "its_activation_energy_near_300_K_eV": 0.15}}, "hole_capture": {"reaction": "Si_Hf–v_Zr(-2) + h⁺ → Si_Hf–v_Zr(-1)", "centre": "attractive", "energy_released_eV": {"HSE06": 5.18, "DD-r²SCAN": 5.54, "HISS": 5.91, "r²SCAN": 4.29}, "barrier_on_the_curves_eV": {"HSE06": "over 2.5", "DD-r²SCAN": "over 2.5", "HISS": "over 2.5", "r²SCAN": "over 2.5"}, "Marcus's_barrier_eV": {"HSE06": "over 2.5", "DD-r²SCAN": "over 2.5", "HISS": "over 2.5", "r²SCAN": 2.06}, "emitted_light_eV": {"HSE06": 3.79, "DD-r²SCAN": 4.08, "HISS": 4.38, "r²SCAN": 2.98}, "its_width_at_0_K_eV": {"HSE06": 0.44, "DD-r²SCAN": 0.45, "HISS": 0.46, "r²SCAN": 0.44}, "doubts_on_the_cross_section": "In HSE06 the capture releases over three times its relaxation energy, where one vibration gives far too little, and other routes usually take over. An attractive centre often captures much faster through its hydrogen-like states.", "direct_multiphonon_cross_section_at_300_K_cm²": {"HSE06": "under 1e-24", "DD-r²SCAN": "under 1e-24", "HISS": "under 1e-24", "r²SCAN": "under 1e-24"}, "in_HSE06": {"coupling_eV_per_u½Å": 0.0041, "coupling_taken_at": "Si_Hf–v_Zr(-2)", "Sommerfeld_factor_at_300_K": 18.0}}, "agreement_between_methods": {"the_level_lies": {"in the gap's upper half": "HSE06, DD-r²SCAN, HISS and r²SCAN"}, "the_lower_barrier_on_the_curves_is": {"the electron's": "HSE06, DD-r²SCAN, HISS and r²SCAN"}, "the_electron's_capture_is": {"not inverted": "HSE06, DD-r²SCAN, HISS and r²SCAN"}, "the_hole's_capture_is": {"inverted": "HSE06, DD-r²SCAN, HISS and r²SCAN"}, "range_of_λ_among_the_hybrids_as_percent_of_its_mean": 6}, "atoms_in_HSE06": {"orbital_that_takes_the_carrier": "By Löwdin's projections at x = 0.5 and one k-point, which can make like atoms differ, it has 42% on Zr3 (mostly d), 20% on Zr2 (mostly d) and 6% on Hf2 (mostly d), and 8% on the half of the atoms that is furthest from the defect.", "bonds_and_near_distances_that_change_most_Å_from_-1_to_-2": ["Zr3–O5 2.289 → 3.078", "O5–Hf1 3.033 → 2.267", "Zr3–O14 3.001 → 3.245", "O4–Zr4 3.155 → 3.000", "Zr1–O3 2.325 → 2.176", "O8–O3 3.074 → 2.925", "Hf1–O13 2.112 → 2.249", "O3–O10 4.492 → 4.379", "O3–O1 3.158 → 3.241"], "shortest_distances_between_a_vacancy's_neighbours_Å": ["O–O 1.29 → 1.29 (3.00 in the perfect crystal)", "O–O 2.51 → 2.49 (2.83 in the perfect crystal)", "O–O 2.71 → 2.71 (2.73 in the perfect crystal)", "O–O 2.77 → 2.76 (2.56 in the perfect crystal)", "O–O 2.82 → 2.83 (2.53 in the perfect crystal)", "O–O 2.96 → 2.97 (2.66 in the perfect crystal)"], "columns": "atom | place at x = 0, in Å from the defect's middle | move to x = 1, in Å | moments at x = 0 and 1, in μB | Bader charges likewise", "nearest_atoms": ["O1 | 0.63 -0.99 -0.64 | 0.00 0.01 -0.04 | 0.48 0.49 | -0.37 -0.35", "Si1 | -1.65 0.64 1.39 | 0.14 0.04 -0.21 | 0.00 0.01 | 3.27 3.28", "O2 | 1.48 -1.02 -1.61 | 0.01 -0.01 -0.04 | 0.43 0.42 | -0.42 -0.44", "O3 | -0.75 1.64 0.41 | 0.03 0.16 -0.16 | 0.00 0.00 | -1.56 -1.54", "O4 | -2.27 -0.64 0.51 | -0.01 0.08 -0.14 | 0.00 0.00 | -1.57 -1.56", "O5 | -0.86 -0.28 2.58 | 0.53 0.03 -0.67 | 0.00 0.04 | -1.57 -1.58", "O6 | -2.71 1.57 2.34 | 0.15 -0.07 -0.07 | 0.00 0.01 | -1.55 -1.56", "Hf1 | 1.19 -2.11 1.31 | -0.11 0.18 0.05 | 0.01 0.01 | 2.76 2.78", "O7 | 2.26 1.70 0.08 | 0.01 0.01 -0.03 | 0.00 0.00 | -1.34 -1.34", "O8 | -0.43 2.18 -2.60 | 0.00 0.01 -0.04 | 0.00 0.00 | -1.35 -1.35", "O9 | -0.48 -3.02 0.08 | -0.03 0.02 0.00 | 0.03 0.03 | -1.38 -1.38", "O10 | 2.50 1.82 -2.67 | 0.01 0.01 -0.01 | 0.00 0.00 | -1.32 -1.33", "O11 | -1.06 -0.57 -2.44 | 0.01 0.00 -0.02 | 0.00 0.00 | -1.27 -1.27", "O12 | -3.31 1.86 -0.16 | 0.00 0.03 -0.02 | 0.00 0.00 | -1.33 -1.33", "O13 | 2.20 -3.40 -0.02 | -0.04 0.06 0.01 | 0.00 0.00 | -1.39 -1.39", "Zr1 | -1.82 2.91 -1.23 | 0.00 0.03 -0.03 | 0.00 0.00 | 2.75 2.75", "Zr2 | 0.80 0.71 3.82 | -0.09 -0.05 -0.01 | 0.00 0.28 | 2.72 2.49", "Zr3 | -1.80 -1.99 3.78 | -0.05 -0.08 0.09 | 0.00 0.32 | 2.75 2.47", "Zr4 | -4.49 0.68 -1.30 | 0.02 -0.01 0.02 | 0.00 0.00 | 2.73 2.73", "O14 | 0.12 -0.41 5.47 | 0.10 0.08 0.20 | 0.00 0.05 | -1.39 -1.42", "Hf2 | -1.56 0.70 6.40 | 0.04 -0.01 -0.04 | 0.00 0.07 | 2.77 2.74"]}, "curves_in_HSE06": {"columns": "x | Q in u½Å | the cell's energy in eV above its own minimum, of Si_Hf–v_Zr(-1) | of Si_Hf–v_Zr(-2). Brackets mark a point that the curve leaves out, as one charge's electrons are changing their state there or before it, and a dash one that wasn't obtained.", "points": ["-0.80 | -4.79 | 2.628 | (3.227)", "-0.62 | -3.75 | 1.437 | (2.043)", "-0.45 | -2.69 | 0.644 | (1.256)", "-0.28 | -1.66 | 0.214 | (0.830)", "0.00 | 0.00 | 0.000 | (0.600)", "0.12 | 0.75 | 0.031 | (0.582)", "0.25 | 1.51 | 0.109 | 0.506", "0.38 | 2.26 | 0.219 | 0.389", "0.50 | 3.01 | 0.351 | 0.279", "0.62 | 3.77 | 0.502 | 0.177", "0.75 | 4.52 | 0.672 | 0.090", "0.88 | 5.27 | 0.869 | 0.025", "1.00 | 6.03 | 1.105 | 0.000", "1.30 | 7.84 | 1.939 | 0.228", "1.47 | 8.86 | 2.665 | 0.641", "1.66 | 9.98 | 3.765 | 1.433", "1.84 | 11.09 | 5.219 | 2.620"]}, "host_crystal": {"primitive_cell_Å": ["0.0000 5.0511 0.0000", "-0.0077 0.0000 5.0781", "5.2654 0.0000 -0.0080"], "supercell_matrix": [[-2, 1, -1], [1, -2, -1], [-1, -2, 1]], "nearest_image_Å": 12.5, "means_over_directions_in_r²SCAN": {"optical_permittivity": 4.88, "static_permittivity": 23.6, "mean_longitudinal_optical_phonon_meV": 83}, "masses_of_one_band_and_valley_in_HSE06": {"electron": {"density_of_states": 1.8, "harmonic_mean": 1.8}, "hole": {"density_of_states": 2.5, "harmonic_mean": 1.7}}}, "notes_on_the_results": {"notes_with_values_in_HSE06_unless_they_name_another_method": ["Si_Hf–v_Zr(-1) is never the lowest charge (a negative U), by at least 0.12 eV: 0 and -4 are equal at 1.68 eV from the valence band's edge.", "The search for starts, in HSE06 or r²SCAN, met a state a little under its own lowest Si_Hf–v_Zr(-1), at this charge or another, in which the host had rearranged further or another defect had formed. That state wasn't taken as a start.", "This Si_Hf–v_Zr(-2) lies 3.19 eV above the lowest that was found at that charge, and so is metastable. The level between the two charges' lowest states is at 1.99 eV from the valence band's edge.", "Si_Hf–v_Zr(-2) is never the lowest charge (a negative U), by at least 0.42 eV: 0 and -4 are equal at 1.68 eV from the valence band's edge.", "At its own structure Si_Hf–v_Zr(-2) has a lower electronic state than the one whose values are given: by 0.44 eV in HSE06 (net spin 0 μB) and 0.64 eV in r²SCAN (net spin 0 μB).", "In HSE06, DD-r²SCAN, HISS and r²SCAN an atom moves by over 0.6 Å, so one straight vibration describes the change only roughly.", "In HISS the carrier changes its orbital on the defect between the minima. The curves keep to one orbital, so barriers beyond that change are less sure."]}, "run_times": ["HSE06 relaxation and search for lower electronic states in our DFT code, 4 runs (143 atoms): 30 to 69 s each on one H100.", "HSE06 in our DFT code: both charges' relaxations, the points of both curves, and the searches for lower electronic states (143 atoms): 353 s on one H100.", "HSE06 relaxation of the perfect supercell, and band edges in the primitive cell, in our DFT code (144 atoms): 24 s on one H200.", "HSE06 electron–phonon couplings with the band edges in our DFT code (143 atoms): 110 s on one H100.", "DD-r²SCAN in our DFT code: both charges' relaxations, the points of both curves, and the searches for lower electronic states (143 atoms): 432 s on one H100.", "DD-r²SCAN relaxation of the perfect supercell, and band edges in the primitive cell, in our DFT code (144 atoms): 24 s on one H200.", "HISS in our DFT code: both charges' relaxations, the points of both curves, and the searches for lower electronic states (143 atoms): 397 s on one H100.", "HISS relaxation of the perfect supercell, and band edges in the primitive cell, in our DFT code (144 atoms): 34 s on one H200.", "r²SCAN in our DFT code: both charges' relaxations, the points of both curves, and the searches for lower electronic states (143 atoms): 1,714 s on 32 vCPUs (AMD EPYC 9755).", "r²SCAN relaxation of the perfect supercell, and band edges in the primitive cell, in our DFT code (144 atoms): 17 s on 32 vCPUs (AMD EPYC)."]}